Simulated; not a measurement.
{"formula": "CaZn(CO3)2", "space_group": "R-3", "property": "point defect", "of": {"defect": "interstitial Ca"}, "method": {"name": "HSE06 supercell at one k-point, with the atoms held where r²SCAN left them after a search in PBEsol, and corrected for its size", "program": "VASP 6.6.1, with our DFT code for the band gap and the permittivities, and pydefect 0.10.1 for the correction"}, "notes": ["Charges from +2 to −2 were calculated, in a supercell of 80 atoms whose images lie 9.6 Å apart. There, at one mean-value k-point, away from Γ, VASP relaxed eleven defect structures with PBEsol, and then, with r²SCAN, the best at each charge that the defect held. A relaxation stops, often at its first step in the second functional, once it is predicted to gain under 4 meV more in the first or 8 meV in the second, and that gain is counted. One that runs out of steps may have up to 50 meV left. The size correction (after Kumagai and Oba) uses a static permittivity of 8.0 to 9.9 by axis.", "A charge more negative than 0 would be unusual for this defect, and isn't counted.", "Only its likeliest places were calculated, so a lower one may have been missed. Only the nearest neighbours are listed, so longer bonds may be left out.", "The remaining notes are on the crystal's structure and ground state.", "The gap in r²SCAN is typically 20 to 30% too narrow, by our tests."], "caution": "Some of these results are doubtful; see the notes after them.", "values": {"host_band_gap_eV": 6.18, "stable_charges": [2, 1, 0], "further_charges_may_be_stable": true, "transition_levels": [{"charges": "+2/+1", "above_valence_band_eV": 3.98, "below_conduction_band_eV": 2.2}, {"charges": "+1/0", "above_valence_band_eV": 4.3, "below_conduction_band_eV": 1.88}]}, "structure": {"cell": {"a": 4.812, "c": 16.017}, "sites": [["Ca", "3a", 0, 0, 0], ["Zn", "3b", 0, 0, 0.5], ["C", "6c", 0, 0, 0.2423], ["O", "18f", 0.0275, 0.2799, 0.2436]], "relaxed_in": "r²SCAN", "starting_structure": "a calculated one from the Materials Project"}, "ground_state": {"method": "r²SCAN", "program": "our DFT code", "energy_above_hull_meV_per_atom": 1, "magnetic_order": "none"}, "notes_on_the_results": {"notes": ["VASP then ran HSE06 on five of the defect's structures and on the perfect cell, with the atoms held. Those are the states that were stable in r²SCAN or might become so, and the hybrid hasn't tested any other charge. The valence-band top is the perfect cell's highest level, moved by r²SCAN's step from its k-point to the true top, and the gap of 6.2 eV is HSE06's by our DFT code.", "The study in r²SCAN has these doubts. At a charge of −1, but for the move of the conduction-band bottom to HSE06's, electrons are bound hardly more deeply than in the perfect crystal, if at all, and may lie on the host. So that charge isn't counted. Whether a charge more negative than 0 is stable isn't known, since that turns on an energy that this method can't give. The hybrid ran only on its structures, so a level beside a charge of −1 isn't settled here either.", "As the Fermi level rises through the gap, the defect's charge seems to go from +2 to +1, then 0, then −1, then −2. (+2/+1) lies 3.98 eV above the valence-band top and 2.20 eV below the conduction-band bottom. (+1/0) lies 4.30 eV above the valence-band top and 1.88 eV below the conduction-band bottom. (0/−1) isn't settled, and came out 5.16 eV above the valence-band top and 1.02 eV below the conduction-band bottom. (−1/−2) isn't settled, and came out 5.54 eV above the valence-band top and 0.64 eV below the conduction-band bottom.", "Counting from the valence-band top, the study from r²SCAN's energies, in the same gap, has (+2/+1) at 3.86 eV; (+1/0) at 4.14 eV; (0/−1) at 4.98 eV; (−1/−2) at 5.41 eV. Not all of that study's levels are settled.", "At a charge of +2, it has 3 O at 2.16 Å and 1 C at 2.56 Å, and one Zn atom has moved 1.6 Å away from it. At a charge of +1, with one unpaired electron and 55% of the atoms' spin on one Zn, it has 6 O at 2.19 to 2.64 Å and 1 C at 2.40 Å, and one Zn atom has moved 0.9 Å away from it. At a charge of 0, it has 3 O at 2.19 Å, 1 C at 2.46 Å and 1 Zn at 2.60 Å, and 3 O atoms have moved 0.9 Å away from it. At a charge of −1, with one unpaired electron and 61% of the atoms' spin on one C, it has 6 O at 2.23 to 2.47 Å, 1 C at 2.48 Å and 1 Zn at 2.66 Å, and 6 O atoms have moved 0.6 to 0.8 Å off their sites. At a charge of −2, it has 6 O at 2.25 to 2.36 Å, 1 C at 2.57 Å and 1 Zn at 2.74 Å, and 6 O atoms have moved 0.6 to 0.8 Å off their sites.", "At a charge of −2 at least one starting structure didn't settle, or rearranged the whole cell, and is left out. At a charge of −1 or −2 the defect has more electrons than its kind usually holds. The extra electrons may be trapped on the host's atoms beside it, and no run shows whether they would be lower if trapped far away.", "HSE06 often makes so wide a gap too narrow, by a few tenths of an eV or, in the widest, by over 2 eV, so levels may lie further from one edge or both than is given, and one just inside the true gap may be missed."], "on_the_method": {"known_error": "This sort of defect wasn't checked systematically, but donors' levels deeper than 0.1 eV were 0.3 eV from measured ones on average, and anion vacancies' 0.5 eV."}}, "run_times": {"this_property": ["Our DFT code, r²SCAN single point (10 atoms, 98 k-points): 5 s on 4 vCPUs (AMD EPYC).", "Our DFT code, HSE06 single point with band energies (10 atoms, 4×4×4 k-mesh, bands at 2 k-points): 18 s on 16 vCPUs (AMD EPYC).", "Our DFT code, r²SCAN single point with band energies (10 atoms, 196 k-points, bands at 4 k-points): 7 s on 4 vCPUs (AMD EPYC).", "Our DFT code, r²SCAN DFPT Γ-point phonons, permittivity and Born charges with their ground state (10 atoms, 98 k-points, further k-points of its own for the field's response): 14 s on 16 vCPUs (AMD EPYC).", "pydefect, finite-size charge corrections, 17 runs: 2 to 3 s each on 4 vCPUs (AMD EPYC), summing to 35 s.", "Its runs, timed or not, include those on the perfect crystal, and the semilocal search for the defect's structures."]}}